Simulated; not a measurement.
{"formula": "Er2S3", "space_group": "P2_1/m", "property": "relaxed structure and ground state", "method": {"name": "r²SCAN+D3", "program": "our DFT code", "in_general": "The crystal is relaxed with density functional theory in our DFT code, a plane-wave PAW code, using r²SCAN+D3, with spin. That is r²SCAN, a meta-GGA functional, with the D3(BJ) correction for dispersion forces. DFT starts from a learned potential's guess (PET-MAD or PET-OMat) where that lies near the starting structure, and from the starting structure too where the guess goes far. A few collinear magnetic orders are tried wherever a moment survives, and the relaxation keeps the starting symmetry unless such an order lowers it. All this is at 0 K, for perfectly ordered crystals, without zero-point energy, spin–orbit coupling or a Hubbard U. D3 adds an attraction between pairs of atoms, whose strength goes by their elements and their numbers of neighbours. It is used with Becke–Johnson damping and without its three-body term. D4 has one, but its pair terms differ too, since they depend on charges and have other fitted numbers. In the binding between layers, chains or molecules, that difference outweighed the triples in about half of 38 crystals that we compared. For some elements the pairs' strength can change abruptly with the number of neighbours, which put steps of up to 75 meV per atom in the energies of their measured crystals as we scaled the cells. Such steps turned up with Cr, Mn, Fe, Co, Ni, Ge, Mo, Tc, Ru, Pd, In, Sn, W, Re, Tl and Pb, though seldom with some of them.", "caveats": ["Holding 4f in the core leaves false steps in formation energy. Beyond La's own error against measurement, our sesquioxides in plain r²SCAN are bound too weakly by 0.4 eV for each Pr, 0.25 for Nd and 0.1 for Sm, and too strongly by up to 0.1 for Tb to Er and 0.2 for Tm.", "The steps are smaller in alloys. The energy above competing phases mostly cancels these steps. A frozen 4f shell overstates the lanthanides' contraction. In our r²SCAN tests against measured cells, insulators' volumes were typically 2% too large with Pr or Nd and 1 to 2% too small with Dy to Tm, against 0.5% too large with Y, La or Lu.", "Our PAW files hold the 4f electrons of Er in the core, as those of a trivalent ion, so its 4f moments and levels are left out unless a method treats that shell by name."]}, "notes": ["Er is calculated as trivalent, with its 4f electrons held in the core, so their moment and levels are left out. Its PAW file is pslibrary's, regenerated by Quantum ESPRESSO 7.5's atomic code with an added f projector that was set by agreement with VASP.", "Holding 4f in the core leaves false steps in formation energy. Beyond La's own error against measurement, our sesquioxides in plain r²SCAN are bound too weakly by 0.4 eV for each Pr, 0.25 for Nd and 0.1 for Sm, and too strongly by up to 0.1 for Tb to Er and 0.2 for Tm. Gd's and Lu's, with 4f in the valence, are 0.15 and 0.2 too weak on that scale. The steps are smaller in alloys. The energy above competing phases mostly cancels these steps. A frozen 4f shell overstates the lanthanides' contraction. In our r²SCAN tests against measured cells, insulators' volumes were typically 2% too large with Pr or Nd and 1 to 2% too small with Dy to Tm, against 0.5% too large with Y, La or Lu."], "values": {"volume_Å3_per_atom": 22.74, "density_g_per_cm3": 6.29, "formation_energy_eV_per_atom": -2.419, "band_gap_eV": 1.76, "least_direct_gap_eV": 1.76, "magnetic_order_without_4f_moments": "none"}, "structure": {"cell": {"a": 10.037, "b": 3.953, "c": 17.39, "beta": 98.65}, "sites": [["Er", "2e", 0.0138, 0.25, 0.1011], ["Er", "2e", 0.311, 0.25, 0.4793], ["Er", "2e", 0.3122, 0.25, 0.7793], ["Er", "2e", 0.3757, 0.25, 0.07], ["Er", "2e", 0.6697, 0.25, 0.7186], ["Er", "2e", 0.951, 0.25, 0.385], ["S", "2e", 0.1331, 0.25, 0.9684], ["S", "2e", 0.1804, 0.25, 0.3177], ["S", "2e", 0.2323, 0.25, 0.6269], ["S", "2e", 0.4468, 0.25, 0.9247], ["S", "2e", 0.4934, 0.25, 0.2324], ["S", "2e", 0.5478, 0.25, 0.5761], ["S", "2e", 0.7891, 0.25, 0.8687], ["S", "2e", 0.8633, 0.25, 0.2179], ["S", "2e", 0.8848, 0.25, 0.5329]], "relaxed_in": "r²SCAN+D3", "starting_structure": "a measured one from the Crystallography Open Database", "before_relaxation": {"space_group": "P2_1/m", "cell": {"a": 10.072, "b": 3.976, "c": 17.389, "beta": 98.66}, "sites": [["Er", "2e", 0.0132, 0.25, 0.1014], ["Er", "2e", 0.311, 0.25, 0.4794], ["Er", "2e", 0.313, 0.25, 0.7796], ["Er", "2e", 0.3755, 0.25, 0.07], ["Er", "2e", 0.6705, 0.25, 0.7188], ["Er", "2e", 0.9508, 0.25, 0.3849], ["S", "2e", 0.1331, 0.25, 0.9685], ["S", "2e", 0.1795, 0.25, 0.3171], ["S", "2e", 0.2321, 0.25, 0.6269], ["S", "2e", 0.4474, 0.25, 0.9244], ["S", "2e", 0.4925, 0.25, 0.2323], ["S", "2e", 0.5481, 0.25, 0.5762], ["S", "2e", 0.7892, 0.25, 0.8688], ["S", "2e", 0.863, 0.25, 0.2176], ["S", "2e", 0.8847, 0.25, 0.5335]]}}, "measured": ["Measured at an unlisted temperature: a = 10.072 Å, b = 3.976 Å, c = 17.389 Å and β = 98.66° (Journal of Alloys and Compounds 323, 91, 2001; COD 1526828). The relaxed volume is 0.9% smaller. In the measured cell, the relaxed fractional coordinates put every atom within 0.02 Å of its measured place."], "notes_on_the_results": {"notes": ["Relaxed Er₂S₃: space group P2_1/m, 30 atoms in the primitive cell, 22.74 Å³ per atom, 6.29 g/cm³", "Neighbours: Er1 and Er3 have 6 S at 2.65 to 2.81 Å [ErS₆ octahedron, angles 77 to 109°]. Er2, Er4 and Er6 have 7 S at 2.65 to 2.92 Å. Er5 has 6 S at 2.59 to 2.78 Å [ErS₆ octahedron, angles 84 to 98°]. S1, S2, S3 and S8 have 4 Er at 2.62 to 2.92 Å. S4 and S6 have 4 Er at 2.59 to 2.73 Å. S5 and S7 have 5 Er at 2.70 to 2.89 Å. S9 has 5 Er (1 at 2.75, 2 at 2.77 and 2 at 2.82 Å). The shortest Er–Er distance is 3.74 Å.", "Formation energy: −2.419 eV per atom, from hcp Er (space group P6_3/mmc, with weak ferromagnetic 5d moments in r²SCAN+D3) and orthorhombic S₈ (space group Fddd).", "Magnetism: no moments survive from a start with parallel spins. Er's 4f moment is left out, since its 4f electrons are held in the core.", "Band gap (r²SCAN+D3): 1.76 eV, direct, at Γ."]}, "run_times": {"this_calculation": ["The learned potential PET-OMat, first guess at the structure, which DFT may not use (30 atoms): 8 s on 4 vCPUs (Intel Xeon).", "Our DFT code, r²SCAN+D3 single point, 2 runs (30 atoms): 10 s (16 k-points, spin-polarised) and 21 s (60 k-points) on 16 vCPUs.", "Our DFT code, r²SCAN+D3 relaxation (30 atoms, 16 k-points, 5 steps): 21 s on 16 vCPUs (Intel Xeon).", "Our DFT code, r²SCAN+D3 single point with band energies, 2 runs (30 atoms, 16 k-points): 6 s (bands at 5 k-points) and 16 s (bands at 52 k-points) on 16 vCPUs (AMD EPYC).", "s-dftd3, D3 dispersion energies at several volumes (30 atoms): 1 s on 4 vCPUs (Intel Xeon).", "Together these used 20 vCPU-minutes."]}}